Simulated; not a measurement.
{"material": "RuAl on BeTe(001)", "family": "semiconductors under one contact", "design": {"semiconductor": "BeTe", "face": "(001)", "contact": "RuAl"}, "name": "RuAl on BeTe(001)", "semiconductor": "BeTe", "semiconductor_face": "(001)", "contact": "RuAl", "contact_structure": "CsCl type", "contact_space_group": "Pm-3m", "spin": "none, so any magnetic order is left out", "terminating_element": null, "segregated_element": null, "method": "Periodic cells of alternating semiconductor and contact, each with two interfaces and its own orientation of the contact, which takes the strain. The learned potential PET-MAD chose each cell's endings and arrangement. Our DFT code then relaxed all but the semiconductor's middle in r²SCAN (PAW, 480 eV). A barrier joins r²SCAN's Fermi level to the bulk's HSE06 band edges through the electrostatic potential in that middle, with spin–orbit coupling in the valence edge. It and the interface energy are means of the cell's two interfaces. The interface energy is against the bulk semiconductor and the strained contact, whose strain energy is the learned potential's, at the chemical potentials given, which are in the middle of any range that is left free, and against the pure element for any added atoms. That with no reservoir has each cell at the potentials that favour it least, of those that the two crystals allow. A relaxation has settled once its forces are under 0.12 eV/Å and the next step promises under 0.03 eV, or once they are under 0.35 eV/Å and two steps have gained under 0.03 eV.", "check_against_measurements": {"summary": "The calculated electron barriers were compared with 84 published values, for cleanly laid metals and a few silicides on 16 semiconductors, and their difference between two semiconductors under one contact was 0.42 eV off (root mean square), or 0.38 eV without two partly finished cases. Diamond, SiC, GaN and ZnO were then set aside, as their barriers had been 0.6 to 1.2 eV off in separate checks of changing the contact, and on the other eleven it was 0.30 eV off, against 0.58 eV for predicting none, with barriers that were 0.16 eV too low on average, and nearly 0.4 eV on ZnS, ZnTe and CdTe. The difference between two contacts on one III–V crystal was worse than predicting none, and so was that between two nitrides or other such compounds on Si or Ge. On Ge, counting a later comparison, six of the seven contacts that were calculated under 0.35 eV measure 0.49 to 0.60. The ordered alloys, InAs, GaSb, AlSb, AlP, BP, BAs, BeTe, CdSe, the polar faces of CdS, compound contacts on any of these but Si and Ge, hole barriers, interface energies and the effect of changing the face are unchecked.", "properties": {"electron barrier": {"bar": "missed, with an error in a change of 0.42 eV, against a bar of 0.40 and 1.50 for predicting no change, once two partly finished cases are counted", "least_change_taken_as_resolved": "0.45 eV"}}, "failed": {"a barrier's change between two contacts on one III–V crystal": "an error in a change of 0.22 eV, against a bar of 0.40 and 0.17 for predicting no change", "a barrier's change between two nitrides or other such compounds on Si or Ge": "an error in a change of 0.36 eV, against a bar of 0.40 and 0.26 for predicting no change"}}, "notes": ["with one cell, the barrier is that of the arrangement found, and another search could give a different one", "every interface is clean and at 0 K; the search lets the outer 3 to 4 Å of each crystal mix, which for a reactive metal can take up most or all of the contact, as that may be only 11 Å thick", "the search is short and can miss the lowest arrangement, and the barriers have no image lowering or band bending", "the k-mesh is shifted to leave out the zone's centre, so states at a band's very edge aren't sampled; a negative barrier means that the Fermi level lies in the band, and its size is rough", "VASP supplied the band edges' small steps from the k-mesh to the true extrema, and the spin–orbit shift"], "caution": "Some of these results are doubtful; see the notes after them.", "electron_barrier_eV": 2.24, "hole_barrier_eV": 0.17, "hse06_band_gap_eV": 2.41, "interface_energy_J_per_m2": 1.04, "interface_energy_with_no_reservoir_J_per_m2": 1.92, "values_are": "means over the cells", "cells_without_a_result": 0, "barrier_standard_error_eV": 0.34, "barrier_standard_error_is": "from the difference between a cell's two interfaces", "chemical_potentials_against_the_elements_eV": {"Be": -0.47, "Te": -0.47, "Ru": -0.71, "Al": -0.71}, "cells": [{"contact_face": "(100)", "contact_strains_percent": [0.0, 0.0], "area_angstrom2": 80.1, "formula": "Al45Be40Ru36Te45", "electron_barrier_eV": 2.24, "hole_barrier_eV": 0.17, "interface_energy_J_per_m2": 1.04, "rough_electron_barriers_at_the_semiconductors_upper_and_lower_faces_from_the_field_in_its_middle_eV": [2.58, 1.89], "k_mesh": [4, 4, 1], "largest_force_eV_per_angstrom": 0.106, "relaxation_settled": true, "thickest_mixed_layer_angstrom": 0.0, "contact_atoms": 81, "contact_atoms_over_3.6_angstrom_from_the_semiconductors": 62, "structure_from_the_learned_potential": {"lattice_angstrom": [[4.002, 8.005, 0.0], [-8.005, 4.002, 0.0], [-2.683, -0.322, 39.329]], "species": ["Al", "Al", "Al", "Al", "Al", "Al", "Al", "Al", "Al", "Ru", "Ru", "Ru", "Ru", "Ru", "Ru", "Ru", "Ru", "Ru", "Al", "Al", "Al", "Al", "Al", "Al", "Al", "Al", "Al", "Te", "Te", "Te", "Te", "Te", "Be", "Be", "Be", "Be", "Be", "Te", "Te", "Te", "Te", "Te", "Be", "Be", "Be", "Be", "Be", "Te", "Te", "Te", "Te", "Te", "Be", "Be", "Be", "Be", "Be", "Te", "Te", "Te", "Te", "Te", "Be", "Be", "Be", "Be", "Be", "Te", "Te", "Te", "Te", "Te", "Be", "Be", "Be", "Be", "Be", "Te", "Te", "Te", "Te", "Te", "Be", "Be", "Be", "Be", "Be", "Te", "Te", "Te", "Te", "Te", "Be", "Be", "Be", "Be", "Be", "Te", "Te", "Te", "Te", "Te", "Be", "Be", "Be", "Be", "Te", "Te", "Te", "Te", "Te", "Be", "Al", "Al", "Al", "Al", "Al", "Al", "Al", "Al", "Al", "Ru", "Ru", "Ru", "Ru", "Ru", "Ru", "Ru", "Ru", "Ru", "Al", "Al", "Al", "Al", "Al", "Al", "Al", "Al", "Al", "Ru", "Ru", "Ru", "Ru", "Ru", "Ru", "Ru", "Ru", "Ru", "Al", "Al", "Al", "Al", "Al", "Al", "Al", "Al", "Al", "Ru", "Ru", "Ru", "Ru", "Ru", "Ru", "Ru", "Ru", "Ru"], "cartesian_positions_angstrom": [[2.686, 7.345, -16.728], [1.304, 4.659, -16.727], [-5.327, 4.686, -16.716], [-1.328, 6.016, -16.715], [-2.691, 3.319, -16.715], [-2.689, 9.992, -16.714], [-0.005, 2.001, -16.712], [-4.001, 7.327, -16.705], [-0.016, 8.681, -16.704], [0.699, 6.695, -15.215], [-4.719, 9.31, -15.215], [-3.305, 5.328, -15.195], [-7.308, 4.014, -15.201], [-4.717, 2.673, -15.192], [-0.711, 3.987, -15.199], [-6.015, 6.686, -15.16], [-2.005, 1.316, -15.163], [-2.009, 8.004, -15.115], [2.741, 7.327, -13.858], [1.243, 4.678, -13.848], [-5.288, 4.712, -13.83], [-1.267, 6.014, -13.844], [-2.734, 3.29, -13.829], [-2.757, 9.992, -13.839], [-4.016, 7.336, -13.771], [-0.001, 8.675, -13.77], [-0.008, 2.0, -13.778], [-4.139, 5.955, -11.396], [-3.867, 2.046, -11.391], [-0.028, 5.929, -11.372], [-3.966, 10.095, -11.361], [0.0, 2.008, -11.147], [2.002, 6.005, -9.951], [-2.052, 5.889, -9.975], [-1.948, 10.122, -9.966], [-1.994, 1.943, -9.86], [-6.01, 6.061, -9.859], [-1.998, 8.004, -8.603], [2.008, 4.048, -8.473], [2.0, 7.959, -8.472], [-2.032, 3.974, -8.459], [-5.965, 4.033, -8.456], [-3.97, 8.027, -7.105], [-0.029, 7.984, -7.104], [-0.008, 4.015, -7.076], [-3.99, 11.997, -7.074], [-3.999, 4.004, -7.029], [-0.004, 9.984, -5.662], [-3.995, 6.025, -5.661], [-3.99, 10.004, -5.659], [0.001, 2.002, -5.667], [-0.011, 6.005, -5.659], [2.001, 6.004, -4.245], [-2.001, 2.001, -4.245], [-2.001, 6.004, -4.245], [-2.001, 10.006, -4.245], [-6.004, 6.004, -4.245], [2.001, 8.005, -2.83], [-2.001, 4.002, -2.83], [-2.001, 8.005, -2.83], [-6.004, 4.002, -2.83], [-6.004, 8.005, -2.83], [-4.002, 8.005, -1.415], [0.0, 0.0, -1.415], [0.0, 4.002, -1.415], [0.0, 8.005, -1.415], [-4.002, 4.002, -1.415], [-4.002, 10.006, 0.0], [0.0, 2.001, 0.0], [0.0, 6.004, 0.0], [0.0, 10.006, 0.0], [-4.002, 6.004, 0.0], [-2.001, 6.004, 1.415], [-2.001, 10.006, 1.415], [-6.004, 6.004, 1.415], [2.001, 6.004, 1.415], [-2.001, 2.001, 1.415], [-2.001, 8.005, 2.83], [-6.004, 4.002, 2.83], [-6.004, 8.005, 2.83], [2.001, 8.005, 2.83], [-2.001, 4.002, 2.83], [0.0, 4.002, 4.245], [0.0, 8.005, 4.245], [-4.002, 4.002, 4.245], [-4.002, 8.005, 4.245], [4.002, 8.005, 4.245], [0.004, 6.011, 5.652], [-0.002, 10.002, 5.649], [-4.008, 5.999, 5.652], [-4.032, 10.014, 5.655], [0.014, 1.986, 5.656], [-2.001, 6.011, 7.053], [-2.02, 10.074, 7.065], [-1.999, 1.906, 7.08], [-5.992, 5.918, 7.118], [1.978, 6.099, 7.133], [-1.931, 3.975, 8.422], [-2.076, 8.026, 8.445], [1.988, 4.006, 8.484], [-6.059, 3.963, 8.543], [2.036, 8.027, 8.595], [-3.96, 3.884, 9.708], [-0.067, 8.03, 9.795], [0.014, 4.068, 9.875], [-4.05, 7.963, 9.888], [-4.077, 5.841, 11.13], [-0.014, 6.089, 11.248], [-3.983, 2.033, 11.307], [-0.023, 2.227, 11.606], [-3.797, 9.685, 11.632], [-5.988, 5.283, 12.532], [-5.27, 2.891, 13.713], [-2.742, 1.668, 13.751], [-0.017, 6.958, 13.788], [-3.873, 5.725, 13.792], [2.625, 5.682, 13.808], [-2.718, 8.376, 13.812], [-0.096, 0.291, 13.797], [1.279, 3.153, 13.861], [-1.322, 4.427, 13.89], [-6.003, 4.98, 14.876], [1.975, 7.692, 15.125], [-3.322, 3.677, 15.15], [-0.701, 8.988, 15.178], [-4.69, 7.682, 15.199], [-2.009, 6.388, 15.221], [-3.338, 10.361, 15.205], [-0.706, 2.347, 15.147], [0.657, 5.025, 15.247], [-5.336, 3.022, 16.66], [-4.032, 5.667, 16.676], [1.319, 2.978, 16.678], [-0.009, 0.357, 16.663], [-2.696, 1.676, 16.687], [2.661, 5.696, 16.709], [-2.692, 8.358, 16.722], [-0.007, 7.028, 16.734], [-1.361, 4.349, 16.718], [-6.019, 5.007, 18.118], [-3.358, 3.679, 18.161], [-0.682, 2.342, 18.151], [-3.348, 10.361, 18.166], [-0.686, 9.025, 18.179], [1.991, 7.69, 18.163], [-4.692, 7.677, 18.17], [-2.023, 6.349, 18.186], [0.652, 5.008, 18.185], [1.316, 3.001, 19.651], [-4.028, 5.679, 19.652], [-1.358, 4.339, 19.655], [-0.011, 0.351, 19.648], [-5.36, 3.018, 19.653], [-2.683, 1.682, 19.655], [2.654, 5.681, 19.654], [-2.695, 8.356, 19.659], [-0.012, 7.018, 19.656], [-6.019, 5.013, 21.135], [-3.362, 3.679, 21.142], [-0.684, 2.346, 21.14], [-3.359, 10.352, 21.139], [-0.688, 9.016, 21.147], [1.989, 7.683, 21.14], [-4.69, 7.681, 21.156], [-2.018, 6.351, 21.139], [0.645, 5.009, 21.139]]}, "structure_relaxed_in_r2scan": {"lattice_angstrom": [[4.002, 8.005, 0.0], [-8.005, 4.002, 0.0], [-2.679, -0.323, 39.361]], "species": ["Al", "Al", "Al", "Al", "Al", "Al", "Al", "Al", "Al", "Ru", "Ru", "Ru", "Ru", "Ru", "Ru", "Ru", "Ru", "Ru", "Al", "Al", "Al", "Al", "Al", "Al", "Al", "Al", "Al", "Te", "Te", "Te", "Te", "Te", "Be", "Be", "Be", "Be", "Be", "Te", "Te", "Te", "Te", "Te", "Be", "Be", "Be", "Be", "Be", "Te", "Te", "Te", "Te", "Te", "Be", "Be", "Be", "Be", "Be", "Te", "Te", "Te", "Te", "Te", "Be", "Be", "Be", "Be", "Be", "Te", "Te", "Te", "Te", "Te", "Be", "Be", "Be", "Be", "Be", "Te", "Te", "Te", "Te", "Te", "Be", "Be", "Be", "Be", "Be", "Te", "Te", "Te", "Te", "Te", "Be", "Be", "Be", "Be", "Be", "Te", "Te", "Te", "Te", "Te", "Be", "Be", "Be", "Be", "Te", "Te", "Te", "Te", "Te", "Be", "Al", "Al", "Al", "Al", "Al", "Al", "Al", "Al", "Al", "Ru", "Ru", "Ru", "Ru", "Ru", "Ru", "Ru", "Ru", "Ru", "Al", "Al", "Al", "Al", "Al", "Al", "Al", "Al", "Al", "Ru", "Ru", "Ru", "Ru", "Ru", "Ru", "Ru", "Ru", "Ru", "Al", "Al", "Al", "Al", "Al", "Al", "Al", "Al", "Al", "Ru", "Ru", "Ru", "Ru", "Ru", "Ru", "Ru", "Ru", "Ru"], "cartesian_positions_angstrom": [[2.703, 7.349, -16.717], [1.282, 4.657, -16.713], [-5.322, 4.705, -16.704], [-1.319, 6.026, -16.701], [-2.701, 3.302, -16.702], [-2.702, 9.984, -16.703], [-0.008, 2.003, -16.691], [-3.997, 7.319, -16.693], [-0.024, 8.693, -16.694], [0.703, 6.71, -15.24], [-4.723, 9.303, -15.236], [-3.292, 5.327, -15.212], [-7.297, 4.013, -15.197], [-4.733, 2.68, -15.208], [-0.728, 3.992, -15.188], [-6.017, 6.693, -15.164], [-2.006, 1.313, -15.17], [-2.01, 8.004, -15.118], [2.743, 7.328, -13.863], [1.241, 4.681, -13.856], [-5.284, 4.728, -13.823], [-1.248, 6.032, -13.824], [-2.744, 3.273, -13.82], [-2.769, 9.98, -13.821], [-4.013, 7.32, -13.77], [-0.008, 8.694, -13.772], [-0.008, 2.001, -13.777], [-4.137, 5.99, -11.385], [-3.863, 2.012, -11.38], [-0.024, 5.785, -11.342], [-3.968, 10.226, -11.339], [-0.001, 1.997, -11.143], [2.006, 6.005, -9.927], [-2.067, 5.898, -9.964], [-1.93, 10.11, -9.96], [-1.994, 1.95, -9.851], [-6.01, 6.05, -9.854], [-1.999, 8.003, -8.61], [2.011, 4.039, -8.475], [1.996, 7.966, -8.471], [-2.039, 3.978, -8.464], [-5.962, 4.027, -8.462], [-3.97, 8.021, -7.101], [-0.029, 7.987, -7.1], [-0.009, 4.014, -7.076], [-3.99, 11.995, -7.073], [-4.0, 4.003, -7.027], [-0.007, 9.986, -5.663], [-3.995, 6.023, -5.663], [-3.989, 10.002, -5.664], [0.001, 2.002, -5.673], [-0.012, 6.006, -5.664], [2.001, 6.004, -4.245], [-2.001, 2.001, -4.245], [-2.001, 6.004, -4.245], [-2.001, 10.006, -4.245], [-6.004, 6.004, -4.245], [2.001, 8.005, -2.83], [-2.001, 4.002, -2.83], [-2.001, 8.005, -2.83], [-6.004, 4.002, -2.83], [-6.004, 8.005, -2.83], [-4.002, 8.005, -1.415], [0.0, 0.0, -1.415], [0.0, 4.002, -1.415], [0.0, 8.005, -1.415], [-4.002, 4.002, -1.415], [-4.002, 10.006, 0.0], [0.0, 2.001, 0.0], [0.0, 6.004, 0.0], [0.0, 10.006, 0.0], [-4.002, 6.004, 0.0], [-2.001, 6.004, 1.415], [-2.001, 10.006, 1.415], [-6.004, 6.004, 1.415], [2.001, 6.004, 1.415], [-2.001, 2.001, 1.415], [-2.001, 8.005, 2.83], [-6.004, 4.002, 2.83], [-6.004, 8.005, 2.83], [2.001, 8.005, 2.83], [-2.001, 4.002, 2.83], [0.0, 4.002, 4.245], [0.0, 8.005, 4.245], [-4.002, 4.002, 4.245], [-4.002, 8.005, 4.245], [4.002, 8.005, 4.245], [0.006, 6.012, 5.655], [-0.003, 10.001, 5.647], [-4.008, 6.001, 5.656], [-4.025, 10.017, 5.655], [0.015, 1.986, 5.659], [-2.0, 6.012, 7.048], [-2.017, 10.059, 7.056], [-1.999, 1.912, 7.068], [-5.992, 5.927, 7.108], [1.985, 6.098, 7.114], [-1.938, 3.973, 8.418], [-2.063, 8.028, 8.457], [2.006, 4.018, 8.476], [-6.034, 3.959, 8.523], [2.027, 8.03, 8.581], [-3.952, 3.885, 9.723], [-0.058, 8.036, 9.809], [0.027, 4.09, 9.833], [-4.044, 7.942, 9.886], [-4.006, 5.835, 11.129], [-0.089, 6.086, 11.252], [-3.949, 2.037, 11.322], [0.063, 2.192, 11.506], [-3.814, 9.691, 11.628], [-5.962, 5.288, 12.472], [-5.238, 2.895, 13.702], [-2.738, 1.668, 13.746], [-0.016, 6.949, 13.776], [-3.869, 5.703, 13.78], [2.613, 5.672, 13.787], [-2.716, 8.367, 13.804], [-0.119, 0.338, 13.764], [1.23, 3.131, 13.832], [-1.324, 4.426, 13.899], [-6.016, 4.979, 14.835], [1.971, 7.687, 15.114], [-3.316, 3.676, 15.155], [-0.703, 8.981, 15.177], [-4.703, 7.674, 15.175], [-2.01, 6.392, 15.225], [-3.336, 10.372, 15.196], [-0.715, 2.348, 15.203], [0.662, 5.02, 15.253], [-5.333, 3.036, 16.627], [-4.05, 5.66, 16.644], [1.322, 2.954, 16.654], [-0.005, 0.362, 16.637], [-2.707, 1.669, 16.673], [2.671, 5.7, 16.678], [-2.708, 8.363, 16.692], [-0.003, 7.027, 16.711], [-1.363, 4.356, 16.708], [-6.017, 5.002, 18.138], [-3.366, 3.677, 18.17], [-0.684, 2.34, 18.16], [-3.348, 10.371, 18.157], [-0.694, 9.026, 18.177], [1.993, 7.689, 18.171], [-4.699, 7.676, 18.164], [-2.029, 6.35, 18.186], [0.655, 5.004, 18.186], [1.315, 2.998, 19.663], [-4.024, 5.681, 19.664], [-1.363, 4.34, 19.666], [-0.01, 0.355, 19.664], [-5.362, 3.011, 19.669], [-2.685, 1.683, 19.667], [2.653, 5.682, 19.664], [-2.7, 8.361, 19.664], [-0.008, 7.016, 19.666], [-6.013, 5.012, 21.163], [-3.367, 3.678, 21.165], [-0.687, 2.35, 21.161], [-3.365, 10.355, 21.158], [-0.687, 9.013, 21.162], [1.996, 7.687, 21.16], [-4.691, 7.683, 21.164], [-2.016, 6.356, 21.159], [0.643, 5.004, 21.16]]}}], "notes_on_the_results": {"notes": ["in cell 1 the two interfaces together are rich in the semiconductor's anions, as the search could choose among a face's endings and add atoms; a real contact with fewer to draw on could have another barrier", "at hole barriers under 0.00 eV the Fermi level is inside r²SCAN's own valence band, whose holes may hold the barrier up", "the search could add or remove atoms at the chemical potentials given, as if from a reservoir, and the interface energy includes what that gained; had the two crystals been their only source, with pure elements left over, the same cells would give 1.92 J/m², or less if those elements reacted in turn"]}, "run_times": ["structure search with the learned potential PET-MAD, 5 runs (101 to 175 atoms): 363 to 932 s each on 16 vCPUs (AMD EPYC, Intel Xeon).", "r²SCAN relaxation in our DFT code (166 atoms): 111 s on 16 vCPUs (AMD EPYC).", "r²SCAN single point in our DFT code (166 atoms): 938 s on 16 vCPUs (AMD EPYC)."]}